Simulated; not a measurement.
{"formula": "CoAuS2", "space_group": "R-3m", "property": "refractive index and optical absorption", "method": {"name": "r²SCAN by independent particles, moved to HSE06's gap, without excitons, local fields, phonons or spin–orbit coupling", "program": "dft"}, "notes": ["If p, d or f levels of Au form a band edge, spin–orbit coupling mixes them, which can brighten a weak or forbidden transition, though not one that parity forbids.", "The onsets share the error of HSE06's gap. In our tests on eight compounds of Cr, Fe, Co or Ni without moments, HSE06's gap was always wider than the measured one, by 0.5 to 2.3 eV, about as much as it lay above plain r²SCAN's.", "Coordinates of k are in the reciprocal axes of the conventional cell.", "The remaining notes are on the crystal's structure and ground state.", "With spin–orbit coupling a gap in r²SCAN is usually too narrow, so it needn't be nearer the real one than the gap without."], "caution": "Some of these results are doubtful; see the notes after them.", "structure": {"cell": {"a": 3.358, "c": 20.705}, "sites": [["Co", "3a", 0, 0, 0], ["Au", "3b", 0, 0, 0.5], ["S", "6c", 0, 0, 0.3883]], "relaxed_in": "r²SCAN", "starting_structure": "a calculated one from the Open Quantum Materials Database"}, "values": {"refractive_index_at_long_wavelengths": 3.24, "electronic_permittivity": 10.5, "refractive_index_at_589_nm": 3.67, "refractive_index_at_589_nm_by_polarisation": {"across c": 3.63, "along c": 3.76}, "birefringence_at_long_wavelengths": 0.117, "birefringence_at_589_nm": 0.126, "abbe_number": null, "onset_of_direct_absorption_at_1_per_μm_eV": 2.7, "onset_above_band_gap_eV": 1.41, "onset_of_direct_absorption_at_10_per_μm_eV": 2.75, "direct_absorption_at_589_nm_per_μm": 0, "efficiency_of_an_ideal_solar_cell_0.5_μm_thick_by_direct_absorption_percent": 3.4}, "ground_state": {"method": "r²SCAN", "program": "dft", "energy_above_hull_meV_per_atom": 0, "magnetic_order": "none"}, "notes_on_the_results": {"notes": ["The shift to HSE06's gap, of 1.31 eV, is probably set by d or f levels. It would then be false for the other transitions, and this spectrum far from the real one.", "Every transition is moved up by 1.31 eV, which makes the least direct gap 2.70 eV, as in HSE06. The band gap in HSE06 is 1.29 eV, and without phonons nothing is absorbed between the two.", "The transition across r²SCAN's least direct gap, at a point near k = (0.04, 0.26, 0.85), is weak: its Kane energy 2|p|²/m is 0.61 eV, as a mean over polarisations (0.21 across c and 1.4 along c). The first transition at that point whose mean Kane energy is 1 eV or more lies 1.41 eV higher. But absorption is strong just above that gap, so the transition across the least direct gap doesn't describe the edge.", "Up to 10 eV, the mean ε₂, smoothed by 0.1 eV, has peaks of 18 at 3.6 eV, 14 at 5.4 eV and 13 at 6.1 eV.", "The mean index rises by 0.5744 from 656 to 486 nm, for an Abbe number of 4.7, which doesn't count, since the crystal absorbs at or near those wavelengths.", "Sunlight (AM1.5G) offers 36.1 mA/cm² above the band gap of 1.29 eV, of which a film 500 nm thick on a mirror, with no reflection at its front, absorbs 4.0 by direct transitions. With only the radiative loss of a perfect absorber with that gap, a film's efficiency would be 3.4%. With so indirect a gap a real film also absorbs with a phonon's help, as silicon does, and could be far more efficient.", "Spin–orbit coupling, which is left out, narrows the band gap by 0.10 eV, but hardly changes the least direct one.", "If this gap lies between the filled and the empty d levels of Co, HSE06 may overstate it, since in pyrite it sets such levels over 1 eV farther apart than GW does (Zhang and Jiang, 2021, Front. Chem. 9, 747972). The onsets would then be too high, and the index too low.", "The remaining notes are on the crystal's structure and ground state.", "At its size, the gap in r²SCAN is typically 20 to 40% too narrow, by our tests, and can be under half the real one."], "on_the_method": {"known_error": "In our test on pyrite, in which so large a shift was set by d levels, this method put the edge of absorption over 1 eV too high."}}, "run_times": {"this_property": ["HSE06 single point with band energies (4 atoms, 256 k-points, bands at 3 k-points): 20 s on 16 vCPUs (AMD EPYC).", "r²SCAN single point with independent-particle optics, 2 runs (4 atoms, 578 k-points): 8 s (1 k-point for the optics, 12 empty bands) and 7.4 min (20 empty bands, k·p interpolation between the k-points) on 4 vCPUs (AMD EPYC).", "Together these used 36 vCPU-minutes."]}}